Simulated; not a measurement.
{"formula": "Cr3Co", "space_group": "Pm-3n", "property": "surface energy and work function", "of": {"face": "(1 1 1)", "terminations": ["3 Cr, with Co at 0.65 Å beneath it as cut", "Co, with 3 Cr at 0.66 Å beneath it as cut"]}, "method": {"name": "r²SCAN on a slab", "program": "dft", "known_error": "In our r²SCAN tests on four faces of Fe and Ni, work functions were 0.25 to 1.0 eV too low, and Fe's mean surface energy matched measurement; other magnets' are untested."}, "notes": ["The slab was started in the crystal's magnetic order, and no other was tried at the face.", "The surface stress is rough: in our test on one face of a metal, it went from 0.8 to 1.9 N/m with the mesh and the thickness.", "The moments are sizes, for each element's outermost atoms, however deep those lie. Each is within a sphere whose radius is about 0.4 of its atom's shortest bond, so a change in that bond at the face changes the value by that alone.", "The cut breaks 42.0 Cr–Cr (2.27 to 2.82 Å) and 33.6 Cr–Co (2.53 to 2.56 Å) bonds per nm², for the two new faces together.", "The slab's two sides differ, so its energy and stress are their means, and any pair of numbers is in the order of the terminations.", "The slab is bare and stoichiometric. A learned potential (PET-OMat) chose its cut and starting positions, from which r²SCAN relaxed it, with its middle held. A reconstruction may have been missed, and no other thickness was tried.", "The remaining notes are on the crystal's structure and ground state.", "r²SCAN puts the magnetic metals Cr, Fe and Co too low in energy beside many of their compounds, so one that has been made can seem unstable, most of all where that element is among its competing phases.", "r²SCAN can give a metal moments that are too large, or that the real one lacks, and can choose the wrong order."], "caution": "The crystal's structure or ground state is in some doubt; see the notes after the results.", "values": {"mean_surface_energy_J_per_m2": 2.55, "work_function_eV": [3.9, 4.1], "mean_tensile_surface_stress_averaged_over_directions_N_per_m": -0.6, "outer_atoms_move_out_from_slab_middle_A": [{"Cr": 0.15}, {"Co": -0.1}], "moment_within_spheres_of_topmost_atoms_μB": [{"Cr": 3.27, "Co": 1.23}, {"Cr": 3.15, "Co": 1.73}], "their_moment_within_spheres_in_the_crystal_μB": [{"Cr": 1.73, "Co": 0.99}, {"Cr": 1.76, "Co": 0.99}]}, "structure": {"cell": {"a": 4.545}, "sites": [["Cr", "6c", 0.25, 0, 0.5], ["Co", "2a", 0, 0, 0]], "relaxed_in": "r²SCAN", "starting_structure": "a calculated one from the Alexandria database", "slab": {"atoms": 32, "thickness_A": 10.5, "surface_cell": {"a": 6.41, "b": 6.41, "gamma": 60.4}}}, "ground_state": {"method": "r²SCAN", "program": "dft", "energy_above_hull_meV_per_atom": 252, "magnetic_order": "ferrimagnetic", "kind_of_order_is_decided_in_this_method": false}, "notes_on_the_results": {"notes": ["Another cut of this face gives 2.53 J/m², as the mean of its two sides.", "Another cut of this face gives 2.59 J/m².", "The remaining notes are on the crystal's structure and ground state.", "The magnetic order is undecided, since the lowest states are too close to rank with confidence.", "In its magnetic order, a distortion strains the crystal by up to 0.6% and shifts atoms by up to 0.02 Å, which is averaged out in the structure that is given."]}, "run_times": {"this_property": ["The learned potential PET-OMat, first guess at the structure, which DFT may not use (16 atoms): 9 s on 4 vCPUs (AMD EPYC).", "The learned potential PET-OMat, screening and relaxations of candidate slabs, 4 runs (at most 96 atoms): from 50 s (1 face) to 4.5 min (5 faces) on 16 vCPUs (AMD EPYC), summing to 10 min.", "r²SCAN relaxation in a fixed cell, with its SCF unconverged, 2 runs (spin-polarised, cell with vacuum): 54 min (48 atoms, 36 k-points) and 93 min (64 atoms, 24 k-points) on 16 vCPUs (AMD EPYC).", "r²SCAN relaxation in a fixed cell, 2 runs (spin-polarised, cell with vacuum): 3.0 h (48 atoms, 36 k-points, 7 steps) and 3.5 h (64 atoms, 24 k-points, 6 steps) on 32 vCPUs (AMD EPYC).", "r²SCAN relaxation in a fixed cell, 5 runs (spin-polarised, cell with vacuum): from 35 min (32 atoms, 36 k-points, 7 steps) to 4.1 h (64 atoms, 24 k-points, 8 steps) on 16 vCPUs, summing to 12 h.", "r²SCAN single point, 5 runs (spin-polarised, cell with vacuum): from 32 min to 68 min (both of those: 64 atoms, 54 k-points) on 32 vCPUs, summing to 4.3 h.", "r²SCAN single point, 6 runs (spin-polarised): from 8.6 min (16 atoms, 1,053 k-points) to 3.6 h (64 atoms, 45 k-points, cell with vacuum) on 16 vCPUs (AMD EPYC), summing to 7.2 h.", "r²SCAN relaxation in a fixed cell, unfinished (96 atoms, 18 k-points, spin-polarised, cell with vacuum): 5.1 h on 16 vCPUs (AMD EPYC).", "r²SCAN single point, with its SCF unconverged, 2 runs (spin-polarised, cell with vacuum): 60 min (32 atoms, 81 k-points) and 97 min (64 atoms, 45 k-points) on 16 vCPUs (AMD EPYC).", "r²SCAN single point, out of memory (64 atoms, 45 k-points, spin-polarised, cell with vacuum): 9 s on 32 vCPUs (Intel Xeon).", "Together these used 816 vCPU-hours.", "These runs were for 8 cuts of its faces together."]}}